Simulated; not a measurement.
{"material": "amorphous Ta₇₇Ge₁₃Bi₁₀ oxide", "family": "optical oxide films and glasses", "design": {"base": "Ta", "second": "Bi", "second_percent": 10, "third": "Ge", "third_percent": 13, "fourth": null, "fourth_percent": 0}, "nominal_atomic_percent": {"Bi": 3.0, "Ge": 3.9, "O": 70.01, "Ta": 23.09}, "method": "One cell of this glass, which learned potentials quenched from the melt and DFT then relaxed. One cell's values scatter about the glass's. Springs kept the hot anions from pairing. So fast a quench leaves more disorder than a real glass has, and the composition may really crystallise or unmix. VASP then calculated the cells in r²SCAN+rVV10 at one k-point, without spin. A cell counts as relaxed if no force is over 0.15 eV/Å. A learned potential proposes how the ions follow a strain or a field, and directions in which it slides are pinned. That can leave one cell's modulus a fifth too high. The moduli are Voigt's averages, an upper bound. Neighbours are counted within 1.32 times the cation's usual distance to its three nearest anions, and their means are over the cations. The mean bond length averages each kind of bond's median. The formation energy is from the elements' crystals and molecules, whose runs had their own cutoff and k-meshes, with no correction. The electrons' responses are plain r²SCAN's. The spectrum is of independent electrons on a finer mesh, with the empty bands raised by HSE06's shift. Tauc's line is fitted where α is 30,000 to 200,000 per cm, and no gap is given where it ends well below the cells' lowest transitions. The index is at 633 nm, from ε∞ in a finite field, with that spectrum's dispersion.", "check_against_measurements": {"summary": "Against measurements on dense films and bulk glasses of oxides and oxynitrides, this method's mean error, and its root-mean-square error in a change, were: density 1% low and 5% (45 cases); Young's modulus 18% low and 21% (29 cases); index 1% high and 3% (34 cases); dielectric constant κ 3% low and 37% (76 cases); Tauc gap 13% low and 23% (31 cases, and 1 with no value). Over amorphous materials of all sorts, they were 1% high and 2% for 50 bond lengths, and 1% high and 13% for 53 coordination numbers. No formation energy or thermal conductivity was compared.", "properties": {"density": {"bar": "met", "least_change_taken_as_resolved": "12%"}, "Young's modulus": {"bar": "missed, with an error in a change of 21% (23% among films), against a bar of 11% and 64% for predicting no change", "least_change_taken_as_resolved": "26%"}, "refractive index": {"bar": "missed, with an error in a change of 4.1% among films, against a bar of 3.5% and 19% for predicting no change", "least_change_taken_as_resolved": "7%"}, "dielectric constant κ": {"bar": "missed, with an error in a change of 37% (45% among films), against a bar of 15% and 90% for predicting no change", "least_change_taken_as_resolved": "57%"}, "Tauc gap": {"bar": "missed, with an error in a change of 23%, against a bar of 9% and 39% for predicting no change", "least_change_taken_as_resolved": "26%"}, "mean bond length": {"bar": "missed, with an error in a change of 2.7% among films, against a bar of 2% and 22% for predicting no change", "least_change_taken_as_resolved": "4%"}, "mean coordination number": {"bar": "missed, with an error in a change of 13% (15% among films), against a bar of 10% and 69% for predicting no change", "least_change_taken_as_resolved": "17%"}}}, "atoms_in_the_cell": {"Bi": 3, "Ge": 4, "O": 70, "Ta": 23}, "density_g_per_cm3": 7.573, "youngs_modulus_gpa": 102.237, "mean_coordination": 5.567, "mean_bond_length_angstrom": 1.985, "formation_energy_ev_per_atom": -2.769, "bulk_modulus_gpa": 73.758, "shear_modulus_gpa": 40.283, "failures": [], "structure_from_the_learned_potential": {"cubic_cell_side_angstrom": 11.194, "positions_angstrom": {"Bi": [[5.846, 2.532, 0.401], [7.876, 4.291, 8.12], [10.388, 2.118, 4.034]], "Ge": [[6.204, 2.585, 5.56], [10.651, 2.931, 8.787], [2.953, 0.071, 9.791], [8.755, 3.776, 1.465]], "O": [[2.562, 4.993, 5.499], [3.53, 7.329, 8.966], [5.971, 0.871, 5.268], [0.822, 6.747, 9.588], [3.352, 2.295, 6.669], [2.519, 4.255, 3.169], [6.65, 6.424, 9.374], [0.668, 3.913, 9.693], [7.721, 4.697, 2.629], [1.38, 2.274, 5.191], [3.497, 1.563, 3.549], [0.753, 6.489, 3.776], [10.08, 4.777, 0.968], [7.222, 8.24, 5.578], [8.127, 8.33, 1.147], [5.57, 3.86, 9.534], [2.528, 11.123, 8.109], [2.088, 0.352, 0.112], [6.894, 6.159, 0.739], [5.397, 5.771, 7.293], [9.611, 4.473, 9.427], [2.451, 8.287, 4.006], [0.863, 2.064, 2.564], [0.006, 8.785, 7.889], [4.496, 10.542, 10.265], [6.398, 10.371, 0.793], [1.934, 9.478, 9.92], [4.926, 9.961, 4.675], [10.174, 1.746, 10.073], [6.953, 10.504, 3.428], [2.338, 8.185, 6.849], [0.267, 8.242, 1.767], [4.19, 6.95, 4.983], [1.406, 5.257, 0.636], [6.147, 1.757, 2.476], [3.724, 1.746, 9.513], [4.161, 10.854, 2.014], [6.248, 10.389, 7.834], [10.063, 4.211, 4.426], [8.399, 10.378, 6.054], [6.391, 5.984, 4.119], [9.58, 9.533, 3.071], [4.886, 3.488, 4.846], [7.999, 9.175, 9.819], [5.479, 7.907, 2.134], [5.073, 8.541, 6.614], [7.45, 0.571, 9.931], [5.159, 4.221, 1.7], [9.452, 6.749, 10.413], [8.864, 0.087, 0.904], [9.641, 10.786, 8.386], [7.695, 3.25, 5.032], [0.035, 0.105, 6.132], [7.722, 3.344, 0.146], [3.043, 2.739, 0.963], [7.842, 5.716, 6.191], [9.187, 6.735, 3.753], [10.69, 8.646, 5.294], [9.428, 2.926, 7.483], [4.032, 5.523, 10.984], [2.559, 10.717, 5.602], [0.74, 1.965, 7.936], [3.405, 4.602, 8.438], [5.703, 8.408, 10.617], [1.353, 10.688, 2.275], [3.739, 6.148, 2.406], [2.947, 8.746, 0.87], [10.841, 10.148, 10.914], [6.031, 2.719, 7.299], [9.25, 2.381, 2.334]], "Ta": [[3.335, 9.014, 5.476], [6.5, 9.947, 5.961], [5.896, 6.841, 5.873], [5.877, 5.916, 2.238], [1.652, 8.125, 8.651], [8.109, 9.996, 1.968], [1.72, 0.984, 6.701], [4.33, 3.01, 8.316], [8.412, 5.048, 4.474], [6.402, 10.245, 9.735], [7.756, 7.386, 10.66], [5.323, 0.406, 3.356], [10.16, 9.937, 6.724], [10.982, 5.37, 10.564], [2.327, 1.179, 1.981], [2.981, 3.269, 4.807], [9.453, 0.067, 10.199], [4.789, 9.16, 0.948], [1.156, 9.559, 0.791], [10.584, 7.928, 3.579], [3.039, 4.645, 1.183], [4.693, 5.929, 9.221], [2.586, 6.249, 4.012]]}}, "structure_relaxed_by_dft": {"cubic_cell_side_angstrom": 11.077, "positions_angstrom": {"Bi": [[5.813, 2.445, 0.301], [7.83, 4.219, 8.003], [10.251, 2.04, 4.074]], "Ge": [[6.096, 2.532, 5.455], [10.554, 2.844, 8.776], [2.892, 0.073, 9.714], [8.691, 3.659, 1.402]], "O": [[2.508, 4.909, 5.446], [3.653, 7.423, 8.879], [5.689, 0.854, 5.159], [0.965, 6.596, 9.405], [3.328, 2.249, 6.592], [2.467, 4.182, 3.101], [6.607, 6.507, 9.255], [0.694, 3.759, 9.773], [7.639, 4.601, 2.552], [1.312, 2.242, 5.206], [3.464, 1.573, 3.478], [0.676, 6.267, 3.739], [9.99, 4.717, 0.957], [7.133, 8.153, 5.172], [8.051, 8.383, 1.173], [5.55, 3.85, 9.419], [2.57, 10.887, 8.018], [1.925, 0.4, 0.067], [6.934, 6.107, 0.684], [5.355, 5.726, 7.179], [9.635, 4.518, 9.191], [2.269, 8.164, 3.941], [0.812, 2.048, 2.622], [0.017, 8.679, 7.939], [4.464, 10.445, 10.247], [6.116, 10.31, 1.655], [1.912, 9.372, 9.901], [4.864, 9.743, 4.31], [9.957, 1.726, 10.08], [7.151, 10.595, 3.803], [2.338, 8.114, 6.739], [0.202, 8.043, 1.716], [4.132, 6.899, 4.872], [1.413, 5.34, 0.674], [6.122, 1.816, 2.448], [3.702, 1.718, 9.405], [3.862, 10.861, 1.886], [6.118, 10.432, 7.561], [9.989, 4.158, 4.41], [8.333, 10.149, 6.119], [6.296, 5.827, 4.045], [9.655, 9.514, 3.15], [4.818, 3.519, 4.786], [7.934, 9.185, 9.598], [5.399, 7.74, 2.071], [5.083, 8.518, 6.429], [7.159, 0.57, 9.916], [5.107, 4.139, 1.578], [9.445, 6.757, 10.324], [8.592, 0.102, 0.961], [9.593, 10.778, 8.316], [7.622, 3.176, 4.979], [0.086, 0.027, 6.035], [7.689, 3.289, 0.033], [2.958, 2.714, 0.893], [7.774, 5.708, 6.09], [9.061, 6.668, 3.645], [10.555, 8.408, 5.354], [9.316, 2.754, 7.459], [4.027, 5.556, 10.854], [2.616, 10.639, 5.494], [0.758, 1.841, 7.968], [3.36, 4.61, 8.337], [5.798, 8.526, 10.617], [1.218, 10.564, 2.254], [3.729, 6.036, 2.393], [2.877, 8.598, 0.955], [10.602, 10.002, 10.853], [5.972, 2.691, 7.203], [9.142, 2.285, 2.319]], "Ta": [[3.317, 8.91, 5.317], [6.488, 9.876, 5.648], [5.874, 6.775, 5.728], [5.848, 5.807, 2.152], [1.725, 8.05, 8.561], [8.105, 9.937, 2.195], [1.723, 0.929, 6.653], [4.275, 3.006, 8.205], [8.332, 4.97, 4.387], [6.249, 10.137, 9.376], [7.744, 7.407, 10.573], [5.284, 0.367, 3.161], [10.1, 9.769, 6.721], [10.932, 5.331, 10.478], [2.25, 1.168, 1.921], [2.932, 3.176, 4.714], [9.246, 0.027, 10.127], [4.677, 9.11, 1.012], [1.075, 9.417, 0.801], [10.535, 7.774, 3.585], [3.027, 4.606, 1.139], [4.703, 5.919, 9.095], [2.531, 6.124, 3.963]]}}, "run_times": ["melt and quench on the learned potential PET-MAD-S 1.6 (with VASP's single points, to correct its pressure), 6 runs (100 atoms): 6,900 to 13,966 s each on 4 vCPUs (AMD EPYC).", "r²SCAN+rVV10 relaxation in VASP, 6 runs (100 atoms): 484 to 2,415 s each on 16 vCPUs (AMD EPYC, Intel Xeon).", "r²SCAN response to a field in VASP, 4 runs (100 atoms): 1,227 to 3,247 s each on 16 vCPUs (AMD EPYC, Intel Xeon).", "r²SCAN response to a field in VASP (again, by damped steps, as the Born charges had missed their sum rule), 4 runs (100 atoms): 2,726 to 4,294 s each on 16 vCPUs (AMD EPYC, Intel Xeon).", "r²SCAN+rVV10 force constants in VASP, 4 runs (100 atoms): 1,037 to 1,305 s each on 16 vCPUs (AMD EPYC, Intel Xeon).", "r²SCAN+rVV10 elastic constants in VASP, 6 runs (100 atoms): 1,470 to 1,973 s each on 16 vCPUs (AMD EPYC, Intel Xeon).", "HSE06 levels in VASP, 4 runs (100 atoms): 223 to 503 s each on 16 vCPUs (AMD EPYC).", "r²SCAN optical spectrum in VASP, 4 runs (100 atoms): 553 to 1,325 s each on 16 vCPUs (AMD EPYC, Intel Xeon)."]}